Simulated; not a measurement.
{"formula": "KPrGeSe4", "space_group": "P2_1", "property": "band gap", "method": {"name": "HSE06, without phonons or spin–orbit coupling", "program": "our DFT code", "known_error": "In our tests on six semiconductors with 4f electrons in the core, HSE06's gap was narrower than the measured one, mostly an edge of absorption, by 0.35 eV on average and by up to 0.6."}, "notes": ["HSE06's band edges were sought on its k-mesh, at points where the ground state's bands lie at or near their edges, and where its own levels pointed to a narrower gap. So a place that symmetry doesn't fix is usually taken from those bands, and is only rough.", "Real 4f levels can lie within the gap, and absorb light below it.", "Coordinates of k are in the reciprocal axes of the conventional cell.", "The remaining notes are on the crystal's structure and ground state.", "Pr is calculated as trivalent, with its 4f electrons held in the core, so their moment and levels are left out. Its PAW file is pslibrary's, regenerated with an added f projector that was set by agreement with VASP."], "structure": {"cell": {"a": 6.867, "b": 7.035, "c": 8.882, "beta": 107.89}, "sites": [["K", "2a", 0.2437, 0, 0.4376], ["Pr", "2a", 0.2695, 0.9951, 0.9459], ["Ge", "2a", 0.2819, 0.5256, 0.1847], ["Se", "2a", 0.0793, 0.5792, 0.921], ["Se", "2a", 0.0833, 0.5301, 0.3539], ["Se", "2a", 0.4687, 0.2681, 0.765], ["Se", "2a", 0.4884, 0.252, 0.2207]], "relaxed_in": "r²SCAN+rVV10", "starting_structure": "a measured one from the Crystallography Open Database"}, "values": {"band_gap_eV": 2.52, "gap_type": "indirect", "valence_top_at": "Γ", "conduction_bottom_at": "zone-boundary point k = (0.5, 0, 0)", "least_direct_gap_eV": 2.57, "least_direct_gap_at": "near k = (0.05, 0, −0.18)"}, "ground_state": {"method": "r²SCAN+rVV10", "program": "our DFT code", "energy_above_hull_meV_per_atom": 0, "band_gap_eV": 2.01, "magnetic_order_without_4f_moments": "none"}, "run_times": {"this_property": ["Our DFT code, HSE06 single point with band energies (14 atoms, 24 k-points, bands at 5 k-points): 4.5 min on 16 vCPUs (AMD EPYC)."]}}